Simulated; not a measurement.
{"formula": "LaPO4", "space_group": "Pnma", "property": "effective masses", "method": {"name": "r²SCAN without spin–orbit coupling or phonons, as the bare bands' conductivity masses, averaged over each edge's carriers at 300 K", "program": "The DFT code and BoltzTraP2 26.3.1"}, "notes": ["A carrier's mass is the harmonic mean over directions.", "The distance to the next band is the least at one k-point, among the states within 0.1 eV of the edge.", "Coordinates of k are in the reciprocal axes of the conventional cell.", "The remaining notes are on the crystal's structure and ground state.", "The gap in r²SCAN is typically 20 to 30% too narrow, by our tests."], "caution": "Some of these results are doubtful; see the notes after them.", "values": {"electron_mass_mₑ": 13, "electron_masses_by_direction_mₑ": {"along b": 9.0, "along c": 11, "along a": 36}, "electron_density_of_states_mass_mₑ": 13, "effective_density_of_conduction_states_at_300_K_per_cm3": 1.2e+21, "conduction_bottom_at": "near k = (0.41, 0, 0)", "distance_to_the_next_conduction_band_eV": 0.0, "hole_mass_mₑ": 2.0, "hole_masses_by_direction_mₑ": {"along b": 1.3, "along c": 1.5, "along a": 18}, "hole_density_of_states_mass_mₑ": 3.1, "effective_density_of_valence_states_at_300_K_per_cm3": 1.4e+20, "valence_top_at": "Γ", "distance_to_the_next_valence_band_eV": 0.0}, "structure": {"cell": {"a": 7.446, "b": 5.223, "c": 9.179}, "sites": [["La", "4c", 0.0179, 0.25, 0.1965], ["P", "4c", 0.2527, 0.25, 0.5797], ["O", "4c", 0.202, 0.25, 0.4175], ["O", "4c", 0.4628, 0.25, 0.5841], ["O", "8d", 0.1899, 0.0071, 0.6568]], "relaxed_in": "r²SCAN", "starting_structure": "a calculated one from the Alexandria database"}, "ground_state": {"method": "r²SCAN", "program": "dft", "energy_above_hull_meV_per_atom": 57, "magnetic_order": "none"}, "notes_on_the_results": {"notes": ["HSE06 puts the conduction bottom at Γ, so the electrons' masses may differ from these.", "The remaining notes are on the crystal's structure and ground state.", "The crystal lies 57 meV per atom above another structure of this formula, a measured one (COD 9001647) in space group P2_1/c."], "on_the_method": {"known_error": "We have no test on bands as narrow as its electrons', whose masses depend strongly on the functional, and whose real carriers often hop as small polarons, while in our tests the holes' masses of nine semiconductors were 13% off HSE06's."}}, "run_times": {"this_property": ["r²SCAN single point with band energies, 5 runs (24 atoms, 45 k-points): from 9 s (bands at 36 k-points) to 29 s (bands at 320 k-points) on 16 vCPUs (AMD EPYC), summing to 97 s.", "r²SCAN single point with band energies (24 atoms, 45 k-points, bands at 2 k-points): 12 s on 4 vCPUs (AMD EPYC).", "BoltzTraP2, band interpolation and Boltzmann transport (24 atoms, 32 bands, 377 irreducible k-points): 11 s on 4 vCPUs (AMD EPYC).", "Together these used 27 vCPU-minutes."]}}